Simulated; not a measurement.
{"material": "amorphous Hf₈₈La₁₂ oxide", "nominal_atomic_percent": {"Hf": 29.93, "La": 4.08, "O": 65.99}, "how_its_cells_were_made": "The learned potential PET-MAD-S 1.6 cooled 6 melts of about 100 atoms (starting temperature 4400 to 4500 K) at 96 to 99 K/ps, with its pressure corrected to DFT's, to 45% of their starting temperature, and then to 300 K in a few ps. VASP, in r²SCAN+rVV10 without spin, then relaxed each glass's atoms and volume at 0 K. Springs kept the hot anions from pairing. So fast a quench leaves more disorder than a real glass has, and the composition may really crystallise or unmix.", "cell": "Number 1 of 6. One cell's values scatter about the glass's.", "atoms_in_the_cell": {"Hf": 30, "La": 4, "O": 66}, "structure": {"method": "A learned potential's quench, last relaxed in r²SCAN+rVV10 by our DFT code.", "cubic_cell_side_angstrom": 10.886, "positions_angstrom": {"Hf": [[2.71, 3.61, 5.21], [3.87, 6.33, 10.57], [4.55, 4.6, 2.53], [6.4, 7.36, 4.19], [1.13, 10.09, 4.46], [6.56, 1.31, 2.46], [9.68, 5.36, 7.65], [0.44, 10.71, 0.79], [10.36, 2.24, 2.71], [8.93, 5.71, 1.97], [1.7, 0.32, 8.11], [3.41, 8.46, 7.47], [6.78, 0.04, 9.73], [7.9, 8.68, 0.85], [10.69, 5.03, 4.75], [1.79, 3.44, 8.34], [3.34, 9.63, 10.62], [0.4, 7.79, 9.99], [4.28, 2.29, 10.18], [4.43, 9.02, 2.58], [9.74, 2.86, 10.31], [5.02, 5.19, 6.93], [0.24, 7.95, 2.22], [7.55, 2.26, 7.84], [2.95, 7.11, 4.65], [3.22, 1.21, 2.63], [0.03, 1.99, 6.14], [1.29, 4.88, 0.39], [10.8, 8.43, 6.8], [7.23, 8.11, 7.39]], "La": [[7.3, 3.69, 4.7], [5.11, 10.74, 5.7], [8.67, 10.62, 5.02], [6.99, 5.04, 9.95]], "O": [[3.23, 3.14, 3.27], [4.95, 5.76, 8.9], [4.53, 8.61, 4.57], [5.36, 8.83, 7.34], [7.42, 5.87, 3.32], [0.44, 10.76, 6.52], [2.06, 8.32, 3.28], [6.41, 8.55, 2.43], [2.98, 1.83, 8.75], [5.09, 0.03, 3.04], [1.91, 6.4, 9.95], [1.27, 9.01, 8.42], [8.53, 1.4, 2.92], [1.94, 5.39, 4.69], [6.16, 3.29, 2.65], [0.17, 3.5, 1.18], [4.66, 4.35, 4.95], [2.87, 3.92, 10.16], [10.39, 8.93, 4.85], [1.94, 8.56, 5.85], [3.66, 6.74, 6.49], [10.69, 6.22, 3.16], [0.14, 9.94, 2.6], [6.63, 0.48, 7.66], [10.72, 0.88, 4.36], [4.52, 1.96, 1.23], [2.85, 5.44, 1.5], [8.63, 4.11, 0.55], [7.25, 9.01, 9.61], [6.33, 6.51, 6.02], [6.63, 1.28, 4.57], [7.79, 6.72, 0.5], [1.78, 0.04, 10.16], [3.68, 8.11, 9.38], [3.34, 10.45, 7.3], [10.01, 1.27, 0.7], [0.3, 1.87, 8.39], [6.39, 3.69, 7.02], [0.65, 3.15, 4.43], [8.94, 9.14, 7.15], [9.08, 7.95, 2.33], [7.13, 8.9, 5.31], [5.22, 5.12, 0.69], [10.74, 6.46, 0.67], [1.5, 8.71, 0.59], [8.74, 3.79, 8.67], [7.89, 6.35, 8.11], [7.11, 10.77, 0.88], [8.36, 1.38, 9.53], [0.24, 4.29, 9.52], [4.73, 0.14, 10.07], [2.86, 0.3, 4.4], [10.3, 7.11, 8.48], [9.94, 9.15, 0.14], [9.39, 4.02, 3.29], [3.18, 10.32, 1.59], [4.25, 8.03, 0.82], [10.74, 6.55, 6.14], [3.2, 4.25, 7.14], [8.87, 1.92, 6.31], [6.05, 2.63, 9.52], [8.97, 4.82, 5.85], [2.06, 2.06, 6.45], [4.57, 6.5, 3.38], [1.33, 1.28, 2.05], [0.36, 4.04, 6.82]]}}, "density": {"method": "The volume that VASP's r²SCAN+rVV10 gave after the learned potential's quench.", "known_error": "It was 4% from the measured density (root mean square) in 45 oxide glasses and dense films.", "g_per_cm3": 8.97}, "thermal_conductivity": {"method": "Calculated by the harmonic theory of Allen and Feldman, in r²SCAN+rVV10 without spin, by our plane-wave PAW DFT code. That relaxed the cell's atoms again at its volume, to 0.003 eV/Å, and found its force constants by perturbation theory, at 500 eV and Γ. They were interpolated to 4×4×4 wavevectors, with the long-ranged forces of the Born charges. A mode's diffusivity sums its couplings to the others by the heat flux, and we gave that sum's delta function a Gaussian's standard deviation of 1.1 meV, which is four spacings of the lower half of the modes. The modes have Bose–Einstein statistics, and the structure is frozen at every temperature. Anharmonicity, the long free paths of sound waves, any electrons' heat and a film's interfaces are left out.", "known_error": "It usually reads low, and it failed its check on films. For about 55 bulk oxide glasses at room temperature, it gave a median 0.8 of the measured value, and 0.65 to 1.1 for eight in ten. About a quarter of those were measured as diffusivities, which we multiplied by our own heat capacities. For 19 oxide and nitride films the median was 0.8 too, but that range was 0.5 to 1.6, and it predicted the changes between one laboratory's films no better than assuming none. In–Zn and In–Ga–Zn oxides read 0.45 to 0.75, and no oxide of Hf or Zr could be checked. Other temperatures are nearly unchecked, and the cold values can be much lower still, as Si₃N₄'s was at 100 K.", "at_300_k_w_per_m_k": 0.831, "along_x_y_and_z_at_300_k_w_per_m_k": [0.837, 0.823, 0.833], "by_temperature_w_per_m_k": {"100 K": 0.422, "150 K": 0.577, "200 K": 0.691, "250 K": 0.773, "300 K": 0.831, "400 K": 0.903, "500 K": 0.942, "600 K": 0.966}}, "dielectric_response": {"method": "Perturbation theory in r²SCAN+rVV10 by our DFT code, on a shifted 2×2×2 mesh, with the ions' part from the harmonic modes at Γ. One soft mode can dominate that part in a cell.", "known_error": "These weren't themselves checked against measurements. In 356 oxide cells both constants were a median 2% above those of a method in VASP, whose static constant erred by about 25% against measured oxides. That one was 1.6 to 1.8 times too high for five of nine films with much La or Zr, and only 0.4 to 0.6 of the four highest measured constants, those of Nb₂O₅, SrTa₂O₆, LaLuO₃ and a bismuth borate.", "electronic_dielectric_constant": 4.34, "static_dielectric_constant": 20.1, "mean_born_charges_e": {"Hf": 4.97, "La": 4.29, "O": -2.52}}, "run_times": ["r²SCAN+rVV10 relaxation, perturbation theory with a field and Allen–Feldman sums in our DFT code (100 atoms): 836 s on 16 vCPUs (AMD EPYC)."]}